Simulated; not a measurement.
{"step": "CHCCHCHCCH* → CHCCHCHCC* + H*", "face": "Rh(100)", "about": "Part of a network of reactions for the thermal atomic layer deposition of Rh on itself. The slab was cut from the crystal at rev-vdW-DF2's lattice (a = 3.811 Å), and is 7.6 Å thick, with its lowest 60% of atoms held. In rev-vdW-DF2 its surface energy is 14% above that of the lowest face that was tried, (111). In rev-vdW-DF2's tests of this slab with Cl, CO and an adatom, a finer k-mesh than the energies' moved an energy of adsorption by up to 0.01 eV (0.6%), a wider cell (where the site was the same) by 0.007 eV (0.4%), and more held layers by 0.02 eV (1.1%), where the percentages are of those energies' mean size.", "method": "Plane-wave PAW DFT in our DFT code. rev-vdW-DF2 made the structures and vibrations, from starts that learned potentials proposed, and r²SCAN+rVV10, optB88-vdW and RPBE are single points on those structures. optB88-vdW is close kin to rev-vdW-DF2, so their agreement shows little, and RPBE has no dispersion, so it binds large fragments too weakly. A star marks what is adsorbed. Each fragment is alone in its cell on a clean face, where a film that grows is crowded and rough. Energies are electronic, with no zero-point energy unless they say so. The slab is Rh80, with its lowest 48 atoms held, in a cell of 1.16 nm² by 25 Å, with a dipole correction. Its k-mesh is 2×2 shifted for structures and 3×3 for energies, which are extrapolated from a Gaussian smearing of 0.2 eV. Each energy had a search for lower electronic states. rev-vdW-DF2's also tested for a magnet, and the other methods have spin only where it found one. Wavenumbers are with the slab held still, so by the reduced mass the stretch of a bond to one of its atoms is too low, by up to about half where that atom is much the lighter. Reactants and products are each at their lowest found, and apart, from runs that aren't among those timed here. Free molecules and solids were relaxed in rev-vdW-DF2 too, in cells and meshes of their own, and each method has one cutoff for them and the slab. Atoms count as bonded within 1.22 times the sum of their covalent radii plus 0.1 Å, and hollows of different stacking aren't told apart.", "search": "The learned potential PET-MAD began 18 scans and 40 guesses with the bonds half made, and refined the lowest, which it also tried at 24 other places. Another learned potential climbed from 32 copies of the lowest tops. DFT tried 3 of the lowest paths, and a lower one may exist. Moves between sites and conformers are taken to be faster than the step. One calculator jumped between all these structures, which is the likely cause of any warning on its trajectory's energy.", "known_errors": ["Against 15 barriers of small molecules on Ru, Rh, Ir and NiAl, derived from measurements (three are those of functionals that match molecular beams, one of them RPBE), the mean absolute error was 0.41 eV (46% of the mean size) in rev-vdW-DF2, 0.50 (55%) in r²SCAN+rVV10, 0.35 (39%) in optB88-vdW and 0.16 (18%) in RPBE. On average rev-vdW-DF2 put the 7 from the gas 0.56 eV (77%) too low, the 5 splittings on the surface 0.29 eV (31%) too low and the 3 recombinations 0.28 eV (22%) too high. In rev-vdW-DF2, 29 differences between them of over 0.2 eV (0.87 on average) were 58% off, and 86% had the right sign. So rev-vdW-DF2 missed our pass mark (0.2 eV and 25%, with differences under 50% off and 85% right in sign). RPBE met it. Trends between faces are barely tested. No measured case had a halogen, a precursor or a large ligand, or was on Mo or a silicide.", "A random 162 steps were searched again on PET-MAD alone, about three times as hard and from another seed. In rev-vdW-DF2 its top was over 0.1 eV lower (about 14% of a typical barrier) in 24, and that much higher in 11. Only 10 of the lower ones were converged saddles that lead to the products, and those were at most 0.5 eV lower.", "As a test of the program alone, VASP made r²SCAN+rVV10 single points on the same structures for 1099 steps of smaller fragments without spin. Its barriers differed from our DFT code's by a mean 0.004 eV (0.6% of their mean size), and by at most 0.03."], "outcome": "The top is a saddle that was converged on DFT's forces, with a negative curvature along its mode. DFT relaxations from its two sides gave the structures before and after it. Those could stop at 0.05 eV/Å, so either may be a shelf and no true minimum.", "top_above_the_reactants_eV": {"rev-vdW-DF2": 0.76, "r²SCAN+rVV10": 0.73, "optB88-vdW": 0.83, "RPBE": 0.81, "range": "0.10 eV, 13% of their mean size (0.10 eV without RPBE)"}, "top_above_the_free_molecule_eV": {"rev-vdW-DF2": -5.91, "r²SCAN+rVV10": -6.64, "optB88-vdW": -5.47, "RPBE": -3.92, "range": "2.72 eV, 50% of their mean size (1.17 eV without RPBE)", "signs": "agree"}, "reaction_energy_eV": {"rev-vdW-DF2": 0.07, "r²SCAN+rVV10": -0.03, "optB88-vdW": 0.14, "RPBE": 0.12, "range": "0.17 eV, of values near zero (0.17 eV without RPBE)", "signs": "too near zero to tell"}, "rates": {"about": "By transition-state theory, at kT/h over the highest in free energy of the top and the two sides, with no tunnelling, diffusion or count of equivalent paths. Where two fragments meet, a constant is per site, and is to be multiplied by both coverages. The adsorbate's atoms vibrate harmonically on a rigid slab, with imaginary modes and those under 50 cm⁻¹ raised to that, which understates the entropy of what is loosely bound.", "°C": [200, 300, 400], "forward": {"rev-vdW-DF2_zero_point_change_to_the_top_eV": -0.14, "rev-vdW-DF2_prefactor_over_the_top_at_300_°C_per_s": "1.3e+13", "log10_rate_constant_per_s": {"rev-vdW-DF2": [6.4, 7.7, 8.5], "r²SCAN+rVV10": [6.8, 7.9, 8.8], "optB88-vdW": [5.6, 7.0, 8.0], "RPBE": [5.9, 7.2, 8.2], "range": [1.2, 0.9, 0.8], "range_without_RPBE": [1.2, 0.9, 0.8]}}, "backward": {"rev-vdW-DF2_zero_point_change_to_the_top_eV": -0.01, "rev-vdW-DF2_prefactor_over_the_top_at_300_°C_per_s": "6.9e+12", "log10_rate_constant_per_s": {"rev-vdW-DF2": [5.6, 6.9, 7.8], "r²SCAN+rVV10": [4.9, 6.3, 7.3], "optB88-vdW": [5.5, 6.8, 7.7], "RPBE": [5.6, 6.9, 7.8], "range": [0.7, 0.6, 0.5], "range_without_RPBE": [0.7, 0.6, 0.5]}}, "from_the_gas": {"about": "Of an ideal gas that is trapped at every collision, and then either leaves or takes this step, on 15 sites a nm².", "collisions_per_site_and_s_at_10_Pa": [9300.0, 8400.0, 7800.0], "log10_chance_per_collision": {"rev-vdW-DF2": [0.0, 0.0, 0.0], "r²SCAN+rVV10": [0.0, 0.0, 0.0], "optB88-vdW": [0.0, 0.0, 0.0], "RPBE": [0.0, 0.0, 0.0], "range": [0.0, 0.0, 0.0], "range_without_RPBE": [0.0, 0.0, 0.0]}}}, "in_rev-vdW-DF2": {"apart": {"CHCCHCHCCH*": "C to 2 Rh (×4); C to 1 Rh (×2)", "CHCCHCHCC*": "C to 4 Rh; C to 2 Rh (×3); C to 1 Rh (×2)", "H*": "H to 2 Rh"}, "along_the_path": {"before": {"eV_against_the_top_on_the_structures_mesh": -0.72, "parting_C9–H10_Å": 1.11, "bonded": "C to 2 Rh (×4); C to 1 Rh (×2)"}, "top": {"eV_against_the_top_on_the_structures_mesh": 0.0, "parting_C9–H10_Å": 1.56, "bonded": "C to 2 Rh (×3); C to 1 Rh (×2); C to 4 Rh; H to 1 Rh"}, "after": {"eV_against_the_top_on_the_structures_mesh": -0.69, "parting_C9–H10_Å": 3.0, "bonded": "C to 2 Rh (×3); C to 1 Rh (×2); C to 4 Rh; H to 2 Rh"}}, "at_the_top": {"bonds_to_the_slab_Å": {"C1–Rh(s)": [2.07, 2.12], "C3–Rh(s)": [2.0, 2.09], "C4–Rh(s)": [2.23], "C6–Rh(s)": [2.26], "C8–Rh(s)": [2.0, 2.12], "C9–Rh(s)": [2.02, 2.05, 2.32, 2.43], "H10–Rh(s)": [1.64]}, "own_bonds_Å": {"C1–C3": 1.44, "C3–C4": 1.44, "C4–C6": 1.46, "C6–C8": 1.42, "C8–C9": 1.41}, "bader_charge_e": -0.81, "bader_charges_e": {"C1": -0.22, "C3": -0.2, "C4": -0.05, "C6": -0.02, "C8": -0.22, "C9": -0.29}, "work_function_eV": {"clean": 5.37, "with_it": 4.83}, "d_band_centre_of_the_bonded_atoms_when_clean_eV": -1.69, "largest_move_of_a_slab_atom_Å": 0.18, "wavenumbers_cm-1": "822i 182 243 287 315 357 367 393 420 443 471 475 535 563 671 691 796 860 876 1001 1037 1124 1236 1287 1374 1416 1775 2935 3010 3032", "structure_Å": "C1 0.00 0.00 1.49; H2 -0.01 -0.53 2.46; C3 -0.01 1.44 1.45; C4 -0.86 2.36 2.14; H5 -1.57 1.92 2.86; C6 -0.87 3.82 2.15; H7 -1.57 4.26 2.87; C8 0.04 4.72 1.51; C9 0.03 6.07 1.10; H10 1.14 6.95 1.76; Rh(s) -1.36 -0.84 0.10; Rh(s) 1.28 -0.82 0.09; Rh(s) -1.52 1.85 0.08; Rh(s) 1.35 1.85 0.04; Rh(s) -1.52 4.50 0.09; Rh(s) 1.37 4.50 0.04; Rh(s) -1.36 7.19 0.12; Rh(s) 1.36 7.27 0.16"}}, "notes": ["No barrier was sought between the gas and its adsorbed state."], "run_times": ["a search for a fragment's poses with the learned potential PET-MAD (90 atoms): 675 s on 16 vCPUs (AMD EPYC).", "a search for a step's saddles with the learned potential PET-MAD (90 atoms): 614 s on 16 vCPUs (AMD EPYC).", "rev-vdW-DF2 search for a saddle and its ends in our DFT code, with the learned potential PET-MAD choosing the steps (90 atoms): 964 s on 16 vCPUs (AMD EPYC).", "rev-vdW-DF2 relaxation of a slab in our DFT code (80 atoms): 67 s on 16 vCPUs (Intel Xeon).", "rev-vdW-DF2 single point on a slab in our DFT code, with a search for lower electronic states, 3 runs (80 to 90 atoms): 36 to 509 s each on 16 vCPUs (AMD EPYC).", "r²SCAN+rVV10 single point on a slab in our DFT code, with a search for lower electronic states, 2 runs (80 to 90 atoms): 157 to 492 s each on 16 vCPUs (AMD EPYC, Intel Xeon).", "optB88-vdW single point on a slab in our DFT code, with a search for lower electronic states, 2 runs (80 to 90 atoms): 70 to 129 s each on 16 vCPUs (AMD EPYC, Intel Xeon).", "RPBE single point on a slab in our DFT code, with a search for lower electronic states, 2 runs (80 to 90 atoms): 71 to 153 s each on 16 vCPUs (AMD EPYC, Intel Xeon).", "searches for saddles and their ends with a learned potential, and not DFT (90 atoms): 23 s on one shared H100.", "rev-vdW-DF2 force constants of an adsorbate by finite differences in our DFT code, 2 runs (90 atoms): 719 to 1,415 s each on 16 vCPUs (AMD EPYC)."]}